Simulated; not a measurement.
{"formula": "TaS2", "space_group": "P-3m1", "property": "electron–phonon coupling and superconductivity", "method": {"name": "An attempt at harmonic phonons and their coupling to the electrons by linear response in PBEsol, with spin–orbit coupling, and then at the isotropic Eliashberg equations, with an assumed μ* of 0.13, the conventional value (arXiv:cond-mat/9604124), which we take at the phonons' root mean square energy", "program": "dft"}, "notes": ["The second relaxation and the linear response have no dispersion forces.", "The second relaxation has no spin–orbit coupling.", "It's in PBEsol since we don't run r²SCAN's linear response with spin–orbit coupling."], "caution": "Some of these results are doubtful; see the notes after them.", "values": {"electron_phonon_coupling_lambda": null, "superconducting_temperature_K": null}, "structure": {"cell": {"a": 3.365, "c": 5.953}, "sites": [["Ta", "1a", 0, 0, 0], ["S", "2d", "1/3", "2/3", 0.2553]], "relaxed_in": "r²SCAN+rVV10", "starting_structure": "a calculated one from the Materials Project"}, "ground_state": {"method": "r²SCAN+rVV10", "program": "dft", "energy_above_hull_meV_per_atom": 23, "magnetic_order": "none"}, "notes_on_the_results": {"notes": ["No value is given. In PBEsol it has an imaginary harmonic phonon, of 2.1i meV at q = (0.33, 0, 0) in the reciprocal axes of the cell that is given. The crystal may distort, or be held by its atoms' own motion, or the functional may be wrong. A mode this small can also come from too few k-points. In that phonon, Ta has 62% of the atoms' mean square displacement and S 38%. That displacement is 65% in the plane of a and b and 35% along c. Of the mean square motion between Ta and its nearest neighbours (S), 6% is along the bonds and the rest across them. The interpolated phonons have a larger imaginary one, of 7.6i meV, which may be a real instability or the interpolation's fault. There were 3 runs, in which the phonons' mesh, the k-points and the Fermi surface's mesh stood for supercells of the following widths. At 13, 39 and 104 Å, some phonons came out imaginary between the calculated wavevectors. At 17, 33 and 133 Å, some phonons came out imaginary between the calculated wavevectors, and λ was 2.36. At 20, 40 and 119 Å, a calculated phonon was imaginary, at 2.1i meV. The last run that gave numbers is the one at 17, 33 and 133 Å.", "The run's numbers follow all the same. They may be far off.", "The DFT code relaxed the crystal again in PBEsol, where its volume is 2.9% smaller. Linear response gave its harmonic phonons and their coupling to the electrons, with spin–orbit coupling, on a mesh that stands for a supercell 17 Å wide. The electrons' smearing of 0.4 eV, with which the phonons were calculated, can hide a weak charge-density wave. For the sums over the Fermi surface, the phonons and their coupling were interpolated onto a much denser mesh.", "Coupling: λ = 2.36, with 0.51 states per eV per atom at PBEsol's Fermi level. The phonons that couple have a logarithmic mean of 5.7 meV and a root mean square of 12.1 meV, so λ⟨ω²⟩ = 348 meV². That product goes inversely as the mass of the atoms that move, so it weighs light atoms most, and compares the strength of scattering only between crystals of like masses. The highest phonon is 47.7 meV.", "Phonons under 4.5 meV give half of λ. By wavevector, the 18% of the zone that couples most strongly gives half. The three lowest of the 9 branches give 91%. By the atoms that move, Ta gives 1.99 and S gives 0.37.", "Transition: the isotropic Eliashberg equations give 11.6 K with an assumed repulsion of μ* = 0.13 at the phonons' root mean square energy, 12.9 K with 0.10 and 10.4 K with 0.16. McMillan's formula gives 9.9 K, and Allen and Dynes's 12.6 K.", "The anisotropic equations, which let the gap vary over the Fermi surface as it can in a clean crystal, and follow the density of states away from the Fermi level, give 12.0 K. At a quarter of that temperature, the middle 90% of the states at the Fermi level have gaps of 1.88 to 3.11 meV, a spread of 48% of their mean.", "The coupling makes the electrons 1 + λ = 3.36 times as heavy, and with that their heat capacity over the temperature is γ = 12.16 mJ/(mol K²) per formula unit. The bands alone give a plasma energy of E = 4.8 eV and a Fermi speed of v = 0.57 × 10⁶ m/s, in the mean over directions. Without defects, the London penetration depth is then ħc√(1 + λ)/E = 76 nm. Mitrović's fit gives a superconducting gap of Δ = 2.47 meV for the isotropic transition, and so a coherence length of ħv/(πΔ(1 + λ)) = 14.2 nm.", "With an eighth of the points on the mesh for the Fermi surface, λ comes out 2% lower, and the transition 0.1 K lower. The full mesh's density of states is within 3% of the converged one. These numbers are from the run at 17, 33 and 133 Å. The usual correction of the interpolated phonons, from a finer mesh of k-points, couldn't be had, so they are interpolated plainly, which can put λ a fifth or more off.", "Its λ is over 1.3, and one so large is often overstated. In our test, three compounds with one got about two to three times the λ that measurements give.", "The remaining notes are on the crystal's structure and ground state.", "The crystal lies 23 meV per atom above another structure of this formula, a measured one (COD 9007815) in space group P6_3/mmc."], "on_the_method": {"known_error": "In our tests on 11 heavy superconductors it gave 0.4 to 3.4 times the measured transition temperatures, and typically 0.8 times. Those runs had passed the checks that this one failed."}}, "run_times": {"this_property": ["PBEsol single point (3 atoms, 196 k-points): 4 s on 4 vCPUs (AMD EPYC).", "PBEsol relaxation (3 atoms, 847 k-points, 9 steps): 10 s on 4 vCPUs (AMD EPYC).", "PBEsol relaxation (3 atoms, 4,400 k-points, 6 steps): 8 s on 16 vCPUs (AMD EPYC).", "PBEsol+SOC DFPT electron–phonon coupling with its ground state, Boltzmann resistivity and Eliashberg equations, completed despite an imaginary phonon, 2 runs (3 atoms): 14 min (1,152 k-points, 144-point q-mesh, 31,104-point fine k- and q-mesh) and 2.8 h (972 k-points, 36-point q-mesh, 18,432-point fine k- and q-mesh) on 60 vCPUs (Intel Xeon).", "PBEsol+SOC DFPT electron–phonon coupling with its ground state, Boltzmann resistivity and Eliashberg equations (3 atoms, 600 k-points, 75-point q-mesh, 38,400-point fine k- and q-mesh): 9.0 min on 60 vCPUs (Intel Xeon).", "Together these used 191 vCPU-hours."]}}